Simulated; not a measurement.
{"formula": "Cu6ScO8Cl", "space_group": "Fm-3m", "property": "optical response and colour of a metal", "method": {"name": "r²SCAN", "program": "dft", "known_error": "In our tests on 21 metals, its reflectance near 633 nm missed the measured one by 4 percentage points in the median, but by 19 to 28 in copper, TiN and AuAl₂, and in an earlier test by 38 in VN."}, "notes": ["The spectrum is that of independent particles, without local fields or spin–orbit coupling. The free electrons' damping isn't calculated, but taken as 0.1 eV. The transitions between bands are smeared by 0.1 eV, and their lifetimes, which would smooth peaks and dips, are left out.", "A reflectance is a flat surface's at normal incidence, and the colour is that of its mirror reflection in daylight. They and ε are means over polarisations. The film is free-standing and has that mean ε, and the sunlight is AM1.5G. The sphere is far smaller than the wavelength, and a value for a range is a mean over photon energy.", "The lowest plasmon is taken as the first energy at which ε₁ rises through zero with an ε₂ under 2, or under 5 if that zero is sharp.", "The remaining notes are on the crystal's structure and ground state.", "Without a U, r²SCAN can turn an insulating oxide or halide with moments into a metal.", "r²SCAN can give a metal moments that are too large, or that the real one lacks, and can choose the wrong order."], "caution": "Some of these results are doubtful; see the notes after them.", "values": {"unscreened_plasma_energy_of_free_electrons_eV": 1.36, "polarisation_of_plasmon_and_onset": "in the direction in which the crystal conducts best", "lowest_plasmon_eV": null, "interband_onset_eV": null, "reflectance_percent": {"450 nm": 26, "550 nm": 28, "633 nm": 27, "650 nm": 26}, "permittivity_at_633_nm": {"ε1": 6.2, "ε2": 5.5}, "interband_ε2": {"0.5 eV": 14, "0.75 eV": 12, "1 eV": 7.0, "1.25 eV": 3.1, "1.5 eV": 2.9, "2 eV": 5.7, "3 eV": 5.1, "5 eV": 1.4}, "colour_CIELAB": {"L*": 59, "a*": 0, "b*": 2, "C*": 2}, "sunlight_absorbed_by_an_opaque_piece_percent": 73, "daylight_through_a_10_nm_film_percent": 55, "width_of_hyperbolic_range_eV": null, "absorption_of_a_small_sphere_in_water_um2_per_um3": {"400 to 700 nm": 17, "700 to 1350 nm": 7.7}, "mean_interband_ε2_from_800_to_2500_nm": 7.4}, "structure": {"cell": {"a": 9.05}, "sites": [["Cu", "24d", 0, 0.25, 0.25], ["Sc", "4a", 0, 0, 0], ["Cl", "4b", 0.5, 0.5, 0.5], ["O", "32f", 0.141, 0.141, 0.141]], "relaxed_in": "r²SCAN", "starting_structure": "a calculated one, made by putting other elements into a structure from the Materials Project or the Crystallography Open Database and relaxing it with the learned potential PET-OMat"}, "ground_state": {"method": "r²SCAN", "program": "dft", "energy_above_hull_meV_per_atom": 0, "magnetic_order": "ferrimagnetic"}, "notes_on_the_results": {"notes": ["The free electrons' plasma energy is 1.36 eV (1.7 at 45° from b, 1.2 at 45° from a and 1.1 along c). The plasmon is given for light polarised in the direction in which the crystal conducts best. That polarisation's ε₁ first rises through zero at 0.35 eV, but with an ε₂ of 20 that is too damped to count as a plasmon. That polarisation has no plasmon up to 24 eV.", "Up to 8 eV, the mean ε₂ of the transitions between bands has local peaks of 14 at 0.5 eV, 6.3 at 2.2 eV, 4.1 at 5.8 eV and 4.1 at 7.6 eV. For light polarised in the direction in which the crystal conducts best, the ε₂ of the transitions between bands is already over 1 at 0.3 eV, the lowest energy that is looked at, so no onset is given.", "At 633 nm, depending on the polarisation, the reflectance runs from 25 to 28%, a contrast of 3 points.", "Between 0.5 and 5 eV, a small sphere of it in water absorbs with its most prominent peak at 3.69 eV, where its cross-section for each volume is 46 μm² per μm³ and ε is 0.09 + 3.5i for the polarisation that absorbs most. The sphere's plasmon needs ε₁ near −3.5 and a small ε₂.", "From 1.00 eV to 1.22 eV, ε₁ is negative for one polarisation and positive for another, and that is the widest of several such stretches. But to count as hyperbolic it has to be larger in size than ε₂ in both, and no such range is 0.05 eV wide. Within that stretch it comes nearest at 1.16 eV, where ε is −1.7 + 5.7i at 45° from a and 3.5 + 4.1i along c.", "r²SCAN puts the filled d bands of Cu too high, so any transitions from them begin too low, in a true metal by some tenths of an eV. These are the figures of the magnetic order that is given, and can change much with that order. The plasma energy and colour can be far off if the moments are false. Its magnetic order, with its orbitals, has less symmetry than the structure, and so adds to any difference between polarisations. Domains, or warmth, would average that part out.", "The order of its spins splits polarisations that the structure makes alike, so its contrast between polarisations and any hyperbolic range may owe something to that order, and aren't given as values.", "The remaining notes are on the crystal's structure and ground state.", "In its magnetic order, a distortion strains the crystal by up to 0.4% and shifts atoms by up to 0.03 Å, which is averaged out in the structure that is given."]}, "run_times": {"this_property": ["r²SCAN single point with independent-particle optics (16 atoms, 8×8×8 k-mesh, 158 bands, k·p interpolation between the k-points, spin-polarised): 53 s on 16 vCPUs (AMD EPYC)."]}}